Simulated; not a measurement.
{"formula": "MgCoO3", "space_group": "Pnma", "property": "effective masses", "method": {"name": "r²SCAN+U without spin–orbit coupling or phonons, as the bare bands' conductivity masses, averaged over each edge's carriers at 300 K", "program": "The DFT code and BoltzTraP2 26.3.1", "known_error": "We have no test on magnets, whose masses depend strongly on the functional and the U."}, "notes": ["A carrier's mass is the harmonic mean over directions.", "The distance to the next band is the least at one k-point, among the states within 0.1 eV of the edge.", "A density-of-states mass is that of one band with both spins which would hold as many carriers.", "The moments are held in their order, which a real crystal may have lost at 300 K. Another order, even of nearly the same energy, can halve or double a heavy mass.", "These masses can depend strongly on the U, and with the same U two codes differed by a quarter in one of our tests. Real carriers in such a crystal may hop as small polarons, which are left out.", "Coordinates of k are in the reciprocal axes of the conventional cell.", "The remaining notes are on the crystal's structure and ground state.", "In our tests on oxides, the gap in r²SCAN with a U missed measured ones by 0.5 eV on average, and was about as often too wide as too narrow.", "r²SCAN+U can choose the wrong magnetic order, or give one to a crystal that really has none."], "caution": "Some of these results are doubtful; see the notes after them.", "values": {"electron_mass_mₑ": 1.1, "electron_masses_by_direction_mₑ": {"along b": 0.95, "along c": 1.2, "along a": 1.4}, "electron_density_of_states_mass_mₑ": 1.4, "effective_density_of_conduction_states_at_300_K_per_cm3": 4.2e+19, "conduction_bottom_at": "zone-boundary point k = (0.5, 0, 0.5)", "distance_to_the_next_conduction_band_of_its_spin_eV": 0.0, "distance_to_the_conduction_bottom_of_the_other_spin_eV": 0.5, "hole_mass_mₑ": 2.6, "hole_masses_by_direction_mₑ": {"along a": 1.8, "along b": 3.3, "along c": 3.4}, "hole_density_of_states_mass_mₑ": 3.1, "effective_density_of_valence_states_at_300_K_per_cm3": 1.4e+20, "valence_top_at": "near k = (0.37, 0, 0)", "distance_to_the_next_valence_band_of_its_spin_eV": 0.0, "distance_to_the_valence_top_of_the_other_spin_eV": 0.28}, "structure": {"cell": {"a": 5.125, "b": 7.069, "c": 4.855}, "sites": [["Mg", "4c", 0.0719, 0.25, 0.4782], ["Co", "4a", 0, 0, 0], ["O", "4c", 0.448, 0.25, 0.6272], ["O", "8d", 0.1894, 0.5655, 0.6907]], "relaxed_in": "r²SCAN+U (U = 2.3 eV on Co)", "starting_structure": "a calculated one from the Alexandria database"}, "ground_state": {"method": "r²SCAN+U", "program": "dft", "energy_above_hull_meV_per_atom": 170, "magnetic_order": "ferromagnetic"}, "notes_on_the_results": {"notes": ["Two bands of one spin meet at the conduction bottom, to within 5 meV.", "The gap of these bands, 0.45 eV, is well under HSE06's, 1.27, but HSE06 can overstate the gaps of such compounds, so either may be the nearer.", "The real crystal may be a metal, without these band edges.", "The remaining notes are on the crystal's structure and ground state.", "Another structure of this formula, one from the Materials Project in space group P-1, lies 72 meV per atom below the crystal."]}, "run_times": {"this_property": ["r²SCAN+U single point with band energies, 7 runs (20 atoms, 216 k-points, spin-polarised): from 20 s (bands at 64 k-points) to 70 s (bands at 320 k-points) on 16 vCPUs, summing to 4.1 min.", "BoltzTraP2, band interpolation and Boltzmann transport (20 atoms, 12 bands, 726 irreducible k-points): 34 s on 4 vCPUs (Intel Xeon).", "Together these used 68 vCPU-minutes."]}}